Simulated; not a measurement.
{"formula": "BaAl2S4", "space_group": "P4/nbm", "property": "lattice thermal conductivity", "of": {"temperature_K": 300}, "method": {"name": "the phonons' Boltzmann equation with three-phonon, four-phonon and isotope scattering, and wave-like tunnelling between branches, on forces from r²SCAN+rVV10", "program": "The DFT code, phono3py 4.13 and FourPhonon 1.3, with our own scripts for the force constants", "known_error": "In our test of r²SCAN near 300 K on 44 crystals that are bonded in three dimensions, it lay typically 13% above single crystals' measured values and 50% above polycrystals', and one in ten was off by a factor of 2."}, "notes": ["The crystal is taken as perfectly ordered, and any mixing of its elements on one kind of site, as in a solid solution, would usually lower the conductivity, and greatly if their masses differ widely.", "The conductivity is a mean over directions, for the perfect lattice as it is at 0 K, whether or not that survives to this temperature.", "The force constants were fitted to the forces in 72 randomly displaced supercells, with Born charges found by perturbation theory with r²SCAN.", "The strongest bonds set the cubic forces' share, which says little of a loosely held atom.", "The carriers' medians are weighted by the heat that each mode carries, and that of the free path needn't be the product of the other two. These medians follow whichever modes still carry the heat, so more scattering can raise them.", "The carriers' speed along a direction is only its part that way, and the figures that name no direction are of the mean.", "Branches are counted from the lowest at each wavevector.", "The phonons' mesh has 539 wavevectors, and a listed mode's share of the heat is that of all its equivalent wavevectors together. The modes nearest Γ also stand for the longer waves that the mesh misses, so their shares, and those of the lowest frequencies, depend on the mesh.", "Tunnelling between branches is in the conductivity, and is left out of the shares of the heat and of the medians.", "The grains' walls are taken to scatter every phonon. The values by axis within one grain include tunnelling.", "Wavevectors q are in the reciprocal axes of the conventional cell.", "The remaining notes are on the crystal's structure and ground state.", "The gap in r²SCAN+rVV10 is typically 20 to 30% too narrow, by our tests."], "caution": "The crystal's structure or ground state is in some doubt; see the notes after the results.", "values": {"conductivity_W_per_m_K": 5.7, "conductivity_by_axis_W_per_m_K": {"a": 2.8, "b": 2.8, "c": 12}, "isotopically_pure_conductivity_W_per_m_K": 5.8, "conductivity_in_100_nm_grains_W_per_m_K": 4.2, "conductivity_by_axis_within_one_100_nm_grain_W_per_m_K": {"a": 1.8, "b": 1.8, "c": 8.9}, "frequency_below_which_heat_is_carried_in_100_nm_grains_cm-1": {"50%": 134, "90%": 270}, "percent_of_heat_by_the_lowest_three_branches_in_100_nm_grains": 22, "lattice_thermal_diffusivity_mm2_per_s": 4.0, "isochoric_heat_capacity_MJ_per_m3_K": 1.42, "heat_carriers": {"median_free_path_nm": 18, "median_speed_km_per_s": 2.8, "median_lifetime_ps": 5.9, "percent_of_heat_capacity_that_carries_half_the_heat": 3.5}, "heat_carriers_along_the_best_direction": {"median_speed_km_per_s": 3.2, "median_lifetime_ps": 4.6, "percent_of_heat_capacity_that_carries_half_the_heat": 3.4}, "heat_carriers_along_the_worst_direction": {"median_speed_km_per_s": 1.7, "median_lifetime_ps": 16, "percent_of_heat_capacity_that_carries_half_the_heat": 0.48}, "frequency_below_which_heat_is_carried_cm-1": {"50%": 110, "90%": 255}, "percent_of_heat_by_frequency_cm-1": {"0 to 50": 34, "50 to 100": 13, "100 to 150": 16, "150 to 200": 16, "200 to 250": 8, "250 to 300": 7, "over 300": 5}, "percent_of_heat_by_branch": {"1": 11, "2": 12, "3": 12, "4": 6, "5": 3, "6": 1, "7 to 42": 54}, "modes_that_carry_the_most_heat": [{"branch": 3, "at": "q = (0, 0, 1/11)", "equivalent_wavevectors": 2, "frequency_cm-1": 30, "speed_km_per_s": 5.5, "lifetime_ps": 110, "percent_of_heat": 3.8}, {"branch": 3, "at": "q = (1/7, 0, 1/11)", "equivalent_wavevectors": 8, "frequency_cm-1": 38, "speed_km_per_s": 4.3, "lifetime_ps": 28, "percent_of_heat": 2.5}, {"branch": 3, "at": "q = (1/7, 0, 0)", "equivalent_wavevectors": 4, "frequency_cm-1": 28, "speed_km_per_s": 4.5, "lifetime_ps": 37, "percent_of_heat": 2.3}, {"branch": 2, "at": "q = (1/7, 0, 1/11)", "equivalent_wavevectors": 8, "frequency_cm-1": 25, "speed_km_per_s": 3.0, "lifetime_ps": 45, "percent_of_heat": 2.0}, {"branch": 2, "at": "q = (1/7, 0, 0)", "equivalent_wavevectors": 4, "frequency_cm-1": 16, "speed_km_per_s": 2.5, "lifetime_ps": 100, "percent_of_heat": 2.0}, {"branch": 1, "at": "q = (1/7, 0, 0)", "equivalent_wavevectors": 4, "frequency_cm-1": 14, "speed_km_per_s": 2.2, "lifetime_ps": 130, "percent_of_heat": 1.9}, {"branch": 1, "at": "q = (1/7, 0, 1/11)", "equivalent_wavevectors": 8, "frequency_cm-1": 19, "speed_km_per_s": 2.3, "lifetime_ps": 60, "percent_of_heat": 1.7}, {"branch": 2, "at": "q = (1/7, 1/7, 1/11)", "equivalent_wavevectors": 8, "frequency_cm-1": 30, "speed_km_per_s": 2.7, "lifetime_ps": 45, "percent_of_heat": 1.4}], "heat_capacity_weighted_anharmonic_linewidth_percent_of_frequency": 1.4, "cubic_forces_at_classical_thermal_displacements_percent_of_harmonic": 16, "four_phonon_percent_of_heat_carrying_phonons_scattering": 9, "tunnelling_percent_of_conductivity": 2}, "structure": {"origin_choice": 2, "cell": {"a": 7.74, "c": 5.894}, "sites": [["Ba", "2a", 0.25, 0.25, 0], ["Al", "2c", 0.75, 0.25, 0], ["Al", "2d", 0.75, 0.25, 0.5], ["S", "8m", 0.0934, 0.9066, 0.2491]], "relaxed_in": "r²SCAN+rVV10", "starting_structure": "a calculated one from the Open Quantum Materials Database"}, "ground_state": {"method": "r²SCAN+rVV10", "program": "dft", "energy_above_hull_meV_per_atom": 6, "magnetic_order": "none"}, "notes_on_the_results": {"notes": ["The conductivity would be 11% higher without four-phonon scattering, and 1% lower in the relaxation-time approximation.", "Our own correction for the longest sound waves, which phono3py's mesh samples poorly, gives 8% of the conductivity.", "By the fitted force constants, the lowest optical mode at Γ is 37 cm⁻¹, moving the atoms mostly along c, with 89% of its kinetic energy on Ba and 11% on S; and the lowest mode of the waves that double the cell, at X, is 42 cm⁻¹, with 62% of its kinetic energy on Ba, 27% on S and 12% on Al. Under 40 cm⁻¹ the fit can be off by tens of cm⁻¹, and can hide a weak instability. A mode can be low because its atoms are heavy, so these shares needn't show which atom is held most loosely.", "A separate calculation of its harmonic spectrum, by frozen waves, found no imaginary mode at its own wavevectors.", "The remaining notes are on the crystal's structure and ground state.", "The crystal lies 6 meV per atom above another structure of this formula, one from OQMD in space group Fddd."]}, "run_times": {"this_property": ["Drawing of randomly displaced supercells: 1 s on 4 vCPUs (AMD EPYC).", "r²SCAN+rVV10 single point, 76 runs: from 5 s (42 atoms, 6 k-points) to 23 s (70 atoms, 12 k-points) on 16 vCPUs (AMD EPYC), summing to 14 min.", "r²SCAN DFPT permittivity and Born charges with their ground state (14 atoms, 36 k-points, further k-points of its own for the field's response): 13 s on 16 vCPUs (AMD EPYC).", "phono3py and FourPhonon, phonon Boltzmann transport with three-phonon scattering and randomly sampled four-phonon processes, after a fit of force constants to given forces (14 atoms, 539 three-phonon q-points): 5.3 min on 16 vCPUs (AMD EPYC).", "Together these used 5.2 vCPU-hours."]}}